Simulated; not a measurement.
{"formula": "Sc2C", "space_group": "R-3m", "property": "plasma frequency and Fermi velocity", "method": {"name": "r²SCAN", "program": "The DFT code and BoltzTraP2 26.3.1", "known_error": "In our tests on 28 metals, its plasma frequencies missed the measured ones by 13% in the median and were mostly too high, most of all in the magnets Fe and FeSn, at 1.7 and 2.6 times the measured."}, "notes": ["BoltzTraP2 interpolated the bands from 1030 irreducible k-points. The sums over the Fermi surface are at 300 K, without spin–orbit coupling. The plasma frequency is Drude's, unscreened. All electrons are taken to have one mean free path λ, which isn't calculated. Correlations that make electrons heavier are left out.", "These are the figures of the magnetic order that is given, and can change much with that order."], "caution": "The crystal's structure or ground state is in some doubt; see the notes after the results.", "values": {"plasma_frequency_eV": 2.27, "rms_fermi_velocity_1e5_m_per_s": 2.5, "resistivity_times_mean_free_path_1e-16_ohm_m2": 25.2, "lowest_plasma_frequency_eV": 1.01, "highest_plasma_frequency_eV": 2.68, "resistivity_times_mean_free_path_along_best_axis_1e-16_ohm_m2": 18.1, "resistivity_times_mean_free_path_along_worst_axis_1e-16_ohm_m2": 113, "spin_polarisation_of_current_percent": -25}, "structure": {"cell": {"a": 3.333, "c": 16.594}, "sites": [["Sc", "6c", 0, 0, 0.2593], ["C", "3a", 0, 0, 0]], "relaxed_in": "r²SCAN", "starting_structure": "a calculated one from the Open Quantum Materials Database"}, "ground_state": {"method": "r²SCAN", "program": "dft", "energy_above_hull_meV_per_atom": 0, "magnetic_order": "ferromagnetic", "kind_of_order_is_decided_in_this_method": false}, "notes_on_the_results": {"notes": ["The plasma frequency is 2.68 eV in the ab plane and 1.01 along c, with a root mean square of 2.27.", "The resistivity times λ is 18.1 × 10⁻¹⁶ Ω m² in the ab plane and 113 along c, with a harmonic mean of 25.2.", "The mean plasma frequency is 1.39 eV for the majority spin and 1.80 eV for the minority spin, which add in squares. In these sums the two spins have 0.17 and 0.38 states per eV and atom, with root-mean-square velocities of 2.75 and 2.39 × 10⁵ m/s. With one relaxation time, the current's spin polarisation is 25%, in favour of the minority spin.", "The remaining notes are on the crystal's structure and ground state.", "Learned potentials relaxed some other structures of this formula and put them higher, and DFT didn't calculate them, so one may still be lower.", "The magnetic order is undecided, since the lowest states are too close to rank with confidence. DFT often gives a metal weak moments that the real one lacks, so this one's may not be real."]}, "run_times": {"this_property": ["r²SCAN single point with band energies (3 atoms, 4,000 k-points, bands at 144 k-points, spin-polarised): 22 s on 4 vCPUs (AMD EPYC).", "r²SCAN single point with band energies, 4 runs (3 atoms, 4,000 k-points, spin-polarised): from 8 s (bands at 396 k-points) to 10 s (bands at 1,030 k-points) on 16 vCPUs (AMD EPYC), summing to 36 s.", "BoltzTraP2, band interpolation and Boltzmann transport, 3 runs (3 atoms, 4 bands): from 4 s (144 irreducible k-points) to 7 s (1,030 irreducible k-points) on 4 vCPUs, summing to 16 s.", "Together these used 12 vCPU-minutes."]}}